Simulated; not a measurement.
{"formula": "FeP4O11", "space_group": "P-1", "property": "surface energy and band edges", "of": {"face": "(0 1 0)", "termination": "half a plane of O, with O at 0.14 Å, half a plane of O at 0.58 Å and P2O2 at 1.04 Å beneath it as cut"}, "method": {"name": "r²SCAN+U (U = 2.5 eV on Fe) on a slab", "program": "dft"}, "notes": ["The cut isn't flat, but goes round some atoms.", "The cut breaks 4.3 Fe–O (2.10 to 2.22 Å) and 2.1 P–O (1.64 Å) bonds per nm², for the two new faces together.", "In the slab's middle, the orbitals that have a U started from the crystal's own filling. Near its faces they went on from a thinner slab's, which had started from that too. The free atoms were slightly shaken. The outer ions' other fillings weren't searched, and one may lie lower.", "The slab is bare and stoichiometric. A learned potential (PET-OMat) chose its cut and starting positions, from which r²SCAN+U relaxed it, with its middle held.", "The remaining notes are on the crystal's structure and ground state.", "In our tests on oxides, the gap in r²SCAN with a U missed measured ones by 0.5 eV on average, and was about as often too wide as too narrow.", "r²SCAN+U can choose the wrong magnetic order, or give one to a crystal that really has none."], "caution": "Some of these results are doubtful; see the notes after them.", "values": {"surface_energy_J_per_m2": null, "ionisation_energy_eV": null, "electron_affinity_eV": null}, "structure": {"cell": {"a": 9.208, "b": 9.269, "c": 10.697, "alpha": 108.88, "beta": 107.73, "gamma": 91.01}, "sites": [["Fe", "2i", 0.2272, 0.2689, 0.0017], ["Fe", "2i", 0.2561, 0.7814, 0.5197], ["P", "2i", 0.09, 0.4466, 0.2527], ["P", "2i", 0.098, 0.2272, 0.4099], ["P", "2i", 0.0976, 0.904, 0.2595], ["P", "2i", 0.2369, 0.5759, 0.8855], ["P", "2i", 0.2641, 0.9126, 0.0569], ["P", "2i", 0.4148, 0.1122, 0.7866], ["P", "2i", 0.4313, 0.25, 0.5727], ["P", "2i", 0.4404, 0.5874, 0.7238], ["O", "2i", 0.0304, 0.7621, 0.5367], ["O", "2i", 0.0543, 0.1888, 0.8026], ["O", "2i", 0.0807, 0.3336, 0.1146], ["O", "2i", 0.0853, 0.0851, 0.2765], ["O", "2i", 0.0873, 0.5315, 0.7535], ["O", "2i", 0.1396, 0.3661, 0.3707], ["O", "2i", 0.1818, 0.8566, 0.1426], ["O", "2i", 0.1864, 0.5963, 0.3162], ["O", "2i", 0.1985, 0.0301, 0.0016], ["O", "2i", 0.2078, 0.9095, 0.3948], ["O", "2i", 0.2376, 0.512, 0.9936], ["O", "2i", 0.2497, 0.2282, 0.5309], ["O", "2i", 0.2642, 0.7587, 0.9358], ["O", "2i", 0.2933, 0.9855, 0.6917], ["O", "2i", 0.3149, 0.64, 0.6314], ["O", "2i", 0.3669, 0.5258, 0.8207], ["O", "2i", 0.3907, 0.2357, 0.9045], ["O", "2i", 0.412, 0.3155, 0.1913], ["O", "2i", 0.4358, 0.9638, 0.1511], ["O", "2i", 0.4789, 0.4272, 0.6311], ["O", "2i", 0.4846, 0.1964, 0.7014], ["O", "2i", 0.4941, 0.1761, 0.461]], "relaxed_in": "r²SCAN+U (U = 2.5 eV on Fe)", "starting_structure": "a measured one from the Crystallography Open Database", "slab": {"atoms": 192, "thickness_A": 26.1, "surface_cell": {"a": 9.21, "b": 10.7, "gamma": 72.3}}}, "ground_state": {"method": "r²SCAN+U", "program": "dft", "energy_above_hull_meV_per_atom": 0, "magnetic_order": "ferrimagnetic", "kind_of_order_is_decided_in_this_method": false}, "notes_on_the_results": {"notes": ["The slab, or the cell that it's set against, may not have kept the crystal's state of spins and orbitals. So its figures are unreliable, and none is given as a value.", "The remaining notes are on the crystal's structure and ground state.", "The magnetic order is undecided, since the lowest states are too close to rank with confidence. Its opposed Fe moments are equal, as in an antiferromagnet, and it counts as ferrimagnetic only because no symmetry relates their sites."], "on_the_method": {"known_error": "None applies, since it gives no value."}}, "run_times": {"this_property": ["The learned potential PET-OMat, first guess at the structure, which DFT may not use (64 atoms): 30 s on 4 vCPUs (AMD EPYC).", "The learned potential PET-OMat, screening and relaxations of candidate slabs, 6 runs: from 8 s (at most 96 atoms) to 37 min (at most 200 atoms, 15 faces) on 16 vCPUs (AMD EPYC), summing to 49 min.", "r²SCAN+U relaxation in a fixed cell, 12 runs (spin-polarised): from 2.6 min (64 atoms, 18 k-points, 8 steps) to 46 min (128 atoms, 16 k-points, cell with vacuum, 15 steps) on 16 vCPUs (AMD EPYC), summing to 3.3 h.", "r²SCAN+U relaxation in a fixed cell (128 atoms, 16 k-points, spin-polarised, cell with vacuum, 7 steps): 13 min on 32 vCPUs (AMD EPYC).", "r²SCAN+U single point, 13 runs (spin-polarised): from 30 s (64 atoms, 18 k-points) to 32 min (128 atoms, 36 k-points, cell with vacuum) on 16 vCPUs (AMD EPYC), summing to 1.7 h.", "r²SCAN+U single point with band energies, 4 runs (spin-polarised): from 22 s (64 atoms, 8 k-points, bands at 1 k-point) to 13 min (192 atoms, 6 k-points, bands at 14 k-points, cell with vacuum) on 16 vCPUs (AMD EPYC), summing to 24 min.", "r²SCAN+U relaxation in a fixed cell, with its SCF unconverged, 2 runs (128 atoms, 4 k-points, spin-polarised, cell with vacuum): 21 to 37 min each on 16 vCPUs (AMD EPYC).", "r²SCAN+U relaxation in a fixed cell, with its SCF unconverged (128 atoms, 4 k-points, spin-polarised, cell with vacuum): 9.0 h on 32 vCPUs (AMD EPYC).", "HSE06 single point (64 atoms, 8 k-points, spin-polarised): 2.3 min on 32 vCPUs (AMD EPYC).", "Together these used 411 vCPU-hours.", "These runs were for 6 cuts of its faces together."]}}